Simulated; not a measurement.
{"formula": "KCuAl2Cl8", "space_group": "R-3", "property": "effective masses", "method": {"name": "r²SCAN+rVV10 without spin–orbit coupling or phonons, as the bare bands' conductivity masses, averaged over each edge's carriers at 300 K", "program": "The DFT code and BoltzTraP2 26.3.1", "known_error": "We have no test on bands as narrow as its holes', whose masses depend strongly on the functional, and whose real carriers often hop as small polarons, while in our tests the electrons' masses of 12 semiconductors were 8% off HSE06's."}, "notes": ["A carrier's mass is the harmonic mean over directions.", "The distance to the next band is the least at one k-point, among the states within 0.1 eV of the edge.", "A density-of-states mass gives the effective density of states at 300 K, and can lie under the conductivity mass where a band isn't parabolic.", "Values are capped at 50 mₑ. A heavier mass is only rough, and the interpolation's noise can make it far too light.", "Coordinates of k are in the reciprocal axes of the conventional cell.", "The remaining notes are on the crystal's structure and ground state.", "r²SCAN binds monovalent Cu in halides too weakly against divalent Cu and the metal, by 0.3 to 0.5 eV for each Cu atom in our tests against measurement. So it makes the real CuCl, CuBr and CuI unstable, and halides with less Cu too stable.", "r²SCAN+rVV10 puts Cu's and Ag's filled d levels too high, so such a compound's gap is typically 1 to 2 eV too narrow, and can close."], "structure": {"cell": {"a": 6.147, "c": 26.353}, "sites": [["K", "3a", 0, 0, 0], ["Cu", "3b", 0, 0, 0.5], ["Al", "6c", 0, 0, 0.2472], ["Cl", "6c", 0, 0, 0.3285], ["Cl", "18f", -0.0003, 0.3321, 0.8897]], "relaxed_in": "r²SCAN+rVV10", "starting_structure": "a calculated one from the Alexandria database"}, "values": {"electron_mass_mₑ": 0.45, "electron_masses_by_direction_mₑ": {"in the ab plane": 0.43, "along c": 0.51}, "electron_density_of_states_mass_mₑ": 0.44, "effective_density_of_conduction_states_at_300_K_per_cm3": 7.4e+18, "conduction_bottom_at": "Γ", "distance_to_the_next_conduction_band_eV": 1.48, "hole_mass_mₑ": 44, "hole_masses_by_direction_mₑ": {"in the ab plane": 30, "along c": "over 50"}, "hole_density_of_states_mass_mₑ": 28, "effective_density_of_valence_states_at_300_K_per_cm3": 3.8e+21, "valence_top_at": "zone-boundary point k = (0.5, 0, 0.5)", "distance_to_the_next_valence_band_eV": 0.0}, "ground_state": {"method": "r²SCAN+rVV10", "program": "dft", "energy_above_hull_meV_per_atom": 37, "magnetic_order": "none"}, "notes_on_the_results": {"notes": ["Holes, whose edge lies at the zone-boundary point k = (0.5, 0, 0.5): 30.0 mₑ in the ab plane and 1200 along c, with a harmonic mean of 44.5. Their density-of-states mass, with all bands and valleys, is 28.3 mₑ. At the edge's own wavevector, the next band lies 0.07 eV lower. Among the states within 0.1 eV of the edge, that vertical distance falls to zero."]}, "run_times": {"this_property": ["r²SCAN+rVV10 single point with band energies, 2 runs (12 atoms, 32 k-points): 12 s (bands at 19 k-points) and 14 s (bands at 35 k-points) on 4 vCPUs (Intel Xeon).", "r²SCAN+rVV10 single point with band energies, 4 runs (12 atoms, 32 k-points): from 10 s (bands at 320 k-points) to 17 s (bands at 127 k-points) on 16 vCPUs (Intel Xeon), summing to 51 s.", "BoltzTraP2, band interpolation and Boltzmann transport (12 atoms, 3 bands, 228 irreducible k-points): 9 s on 4 vCPUs (Intel Xeon).", "Together these used 16 vCPU-minutes."]}}